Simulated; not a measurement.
{"formula": "Sr2Ga2Si", "space_group": "C2/m", "property": "plasma frequency and Fermi velocity", "method": {"name": "r²SCAN", "program": "The DFT code and BoltzTraP2 26.3.1", "known_error": "In our tests on 28 metals, its plasma frequencies missed the measured ones by 13% in the median and were mostly too high, most of all in the magnets Fe and FeSn, at 1.7 and 2.6 times the measured."}, "notes": ["BoltzTraP2 interpolated the bands from 551 irreducible k-points. The sums over the Fermi surface are at 300 K, without spin–orbit coupling. The plasma frequency is Drude's, unscreened. All electrons are taken to have one mean free path λ, which isn't calculated. Correlations that make electrons heavier are left out."], "structure": {"cell": {"a": 12.054, "b": 4.187, "c": 11.382, "beta": 112.38}, "sites": [["Sr", "4i", 0.1032, 0, 0.3985], ["Sr", "4i", 0.2895, 0, 0.8578], ["Ga", "4i", 0.029, 0, 0.9093], ["Ga", "4i", 0.38, 0, 0.3773], ["Si", "4i", 0.4336, 0, 0.1842]], "relaxed_in": "r²SCAN", "starting_structure": "a calculated one from the Alexandria database"}, "values": {"plasma_frequency_eV": 2.68, "rms_fermi_velocity_1e5_m_per_s": 4.9, "resistivity_times_mean_free_path_1e-16_ohm_m2": 35.8, "lowest_plasma_frequency_eV": 1.34, "highest_plasma_frequency_eV": 3.99, "resistivity_times_mean_free_path_along_best_axis_1e-16_ohm_m2": 17.3, "resistivity_times_mean_free_path_along_worst_axis_1e-16_ohm_m2": 110}, "ground_state": {"method": "r²SCAN", "program": "dft", "energy_above_hull_meV_per_atom": 58, "magnetic_order": "none"}, "notes_on_the_results": {"notes": ["The plasma frequency is 3.99 eV along b, 1.95 along a and 1.34 normal to the ab plane, with a root mean square of 2.68. On their own k-mesh, these sums have 0.30 states per eV and atom at the Fermi level.", "The resistivity times λ is 17.3 × 10⁻¹⁶ Ω m² along b, 59.1 at 9° from a and 110 at 9° from the normal to the ab plane, with a harmonic mean of 35.8."]}, "run_times": {"this_property": ["r²SCAN single point with band energies, 5 runs (10 atoms, 180 k-points): from 10 s (bands at 82 k-points) to 20 s (bands at 551 k-points) on 16 vCPUs (AMD EPYC), summing to 76 s.", "BoltzTraP2, band interpolation and Boltzmann transport, 3 runs (10 atoms, 5 bands): from 2 s (238 irreducible k-points) to 4 s (551 irreducible k-points) on 4 vCPUs (AMD EPYC), summing to 9 s.", "Together these used 21 vCPU-minutes."]}}